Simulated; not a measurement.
{"material": "amorphous SiO₂/largely crystalline HfO₂ with an oxide layer of 50% Be and 50% Zr", "family": "dipole layers between amorphous silica and largely crystalline hafnia", "design": {"dopant": "Zr", "codopant": "Be", "share": 50}, "added_cations_1e14_per_cm2": {"Be": 3.63, "Zr": 3.63}, "method": "Learned potentials made this structure. NEP89 quenched the two films, and PET-MAD relaxed them, and then, with every mass set to 25 u, melted the middle of the stack at 5000 K, held it at 3200 K for 4.5 ps, cooled it to 1400 K in 9 ps and then to 100 K, and relaxed it. r²SCAN at 500 eV (PAW, Γ point, dipole correction) then relaxed it for up to 12 steps, towards 0.12 eV/Å. Atoms tagged 0 stayed where the potentials put them, and those tagged 2 moved as one body. The undoped stacks' and crystalline oxides' values were calculated beforehand in the DFT code, with the same PAW files. A threshold shift is the vacuum step of a blank, which is the same stack with a layer of HfO₂, less this stack's.", "check_against_measurements": "This method missed its check: for six elements, differences between mean shifts were 0.32 V off, where 0.25 was allowed and predicting no change gives 0.44. That supports a large change's direction, and not its size. The other quantities are unchecked. No measured shift was compared for Be. No measured shift was compared for Zr.", "limits": "There is no silicon channel, gate metal or fixed charge, and the layer was put at the interface by hand. The potentials have no explicit long-range electrostatics. PET-MAD's energies favour large dipoles more than r²SCAN's do, so it probably exaggerates differences between layers. The slab's free faces can set its gap. The melt's height is fixed by an assumed volume for each oxide, which the added thickness mostly repeats.", "note": "This is one small glass. Its step scatters from glass to glass by 0.6 to 1.2 V, depending on the layer, so only the mean of many is a prediction. A state's shares are as the DFT code divides it among the atoms, and another division would give other shares.", "zero_of_the_shifts": "The blank only adds HfO₂ to HfO₂, which should shift nothing, yet its vacuum step lies 0.26 ± 0.05 V from that of the stack with no layer, for an unknown cause. So the zero of these shifts is unsure by about that much, and those from the blank were mostly more negative than the measured ones.", "threshold_shift_of_all_cells_V": {"mean": 0.034, "standard_error": 0.067, "cells": 128, "mean_from_the_stack_with_no_layer": 0.299}, "r2SCAN": {"vacuum_step_hafnia_less_silica_eV": -1.113, "slab_gap_eV": 4.159, "highest_filled_state_shares": {"O": 0.94, "Si": 0.0, "Hf": 0.04, "Zr": 0.02, "Be": 0.0}, "lowest_empty_state_shares": {"O": 0.3, "Si": 0.01, "Hf": 0.15, "Zr": 0.53, "Be": 0.01}, "threshold_shift_V": 0.379, "largest_force_left_eV_per_angstrom": 0.095, "dopants": {"Be": {"effective_coordination_number": 3.06, "oxygen_bond_angstrom": 1.569, "share_of_its_oxygens_on_Si": 0.6, "share_of_its_oxygens_on_Hf": 0.4}, "Zr": {"effective_coordination_number": 5.1, "oxygen_bond_angstrom": 2.077, "share_of_its_oxygens_on_Si": 0.45, "share_of_its_oxygens_on_Hf": 0.65}}, "Si_O_Si_bridges": 40, "oxygens_on_one_Si": 16, "O_O_bonds": 0}, "structure_from_the_learned_potentials": {"cell_angstrom": [10.5, 10.5, 29.0], "elements": "O O Si O O O O O O O Si O O O Si Si O O Si Si O O Si Si O O Si O Si Si O Si Si Si Si Si O Si Si O Si O Si O O O O O Si O O O O O O Si O O O O O O O Si O O Si O O O O O O Hf Hf Hf O O O Hf O O O O O Hf O O O Hf Hf Hf O O O Hf O O O O O Hf O O O O O O O Hf O O O O Hf O Hf O O Hf Hf O O O Hf O O O O O Hf O Hf Hf Hf Hf O Hf O O O Hf O Hf O Zr O Zr Zr O O O O Be Be O O O Be Zr O O Be O", "tags": "10100010110100101111011010000011100011111111101011110000100000100001011122112221211122111112122221211212212122121111121221112222222111121112222111111111111111111111", "positions_angstrom": [[8.508, 8.796, 10.35], [10.096, 2.97, 6.409], [1.242, 9.61, 11.545], [10.276, 7.886, 8.532], [8.275, 9.634, 7.889], [0.673, 5.413, 7.651], [8.233, 4.781, 10.759], [6.567, 9.819, 5.744], [1.092, 6.325, 10.115], [1.777, 0.45, 12.26], [7.968, 6.648, 6.758], [9.466, 5.868, 14.058], [10.433, 0.871, 7.954], [6.603, 4.826, 8.75], [5.366, 5.261, 14.333], [10.237, 1.318, 6.399], [4.703, 8.943, 15.095], [7.946, 7.831, 12.711], [7.748, 1.538, 12.171], [2.118, 5.439, 11.015], [8.426, 7.992, 5.902], [3.743, 2.416, 11.482], [5.1, 3.061, 12.077], [3.906, 7.888, 8.308], [3.498, 6.25, 11.263], [9.047, 0.356, 5.775], [1.273, 0.52, 8.785], [5.052, 3.951, 6.929], [8.095, 9.594, 6.276], [8.754, 8.41, 8.841], [5.724, 4.078, 11.033], [3.801, 7.829, 11.313], [3.121, 2.708, 10.011], [2.573, 0.771, 6.245], [4.541, 2.48, 7.379], [5.128, 10.182, 6.409], [2.417, 8.53, 11.818], [2.075, 1.071, 13.708], [8.719, 9.038, 11.919], [0.262, 4.18, 15.41], [6.705, 5.166, 10.332], [4.966, 8.033, 12.482], [5.777, 9.844, 15.928], [2.529, 4.198, 10.065], [1.016, 2.327, 13.897], [2.347, 10.496, 7.68], [3.548, 1.602, 14.061], [4.578, 6.407, 8.159], [9.124, 3.479, 10.36], [10.291, 3.426, 11.448], [6.367, 6.622, 10.839], [8.238, 2.128, 10.733], [7.896, 7.128, 8.327], [5.435, 1.147, 7.091], [3.135, 2.264, 6.583], [9.962, 4.317, 7.371], [7.964, 10.428, 12.279], [4.354, 2.448, 8.986], [2.32, 7.533, 8.069], [6.473, 6.124, 6.401], [8.878, 5.3, 6.648], [1.109, 0.936, 5.564], [4.131, 8.424, 9.838], [0.96, 6.769, 8.545], [9.624, 3.639, 8.818], [4.681, 8.892, 7.294], [5.628, 5.337, 7.552], [1.877, 1.791, 9.568], [3.78, 10.468, 5.485], [10.324, 9.118, 12.203], [1.784, 5.763, 17.283], [1.01, 9.925, 9.963], [5.794, 5.75, 21.504], [7.049, 2.248, 23.085], [0.073, 6.151, 15.898], [5.791, 2.393, 19.337], [8.518, 5.752, 21.691], [5.795, 2.248, 21.503], [5.757, 0.499, 23.46], [3.272, 4.176, 18.004], [5.756, 7.504, 23.46], [1.816, 3.842, 19.289], [9.664, 7.986, 16.36], [10.378, 2.778, 17.767], [0.502, 4.0, 23.452], [9.634, 7.5, 21.978], [1.529, 5.118, 12.496], [9.701, 7.212, 19.84], [5.773, 1.011, 15.637], [0.753, 9.515, 16.426], [8.609, 3.702, 18.084], [7.052, 9.246, 23.085], [7.653, 1.867, 18.807], [3.27, 2.251, 21.7], [5.798, 9.245, 21.502], [9.632, 4.0, 21.977], [0.503, 0.499, 23.453], [6.161, 1.874, 12.403], [8.519, 9.249, 21.692], [4.506, 4.073, 19.819], [6.626, 6.009, 13.59], [4.382, 7.503, 21.99], [4.692, 7.64, 19.895], [8.199, 7.498, 23.508], [2.944, 4.0, 23.512], [7.845, 9.685, 18.893], [5.756, 4.002, 23.46], [9.806, 0.574, 15.892], [8.197, 4.0, 23.504], [1.794, 9.249, 23.085], [9.708, 4.092, 19.869], [0.502, 7.5, 23.453], [1.394, 0.858, 17.489], [0.028, 9.22, 18.36], [8.839, 7.981, 18.244], [4.676, 2.65, 17.676], [0.908, 1.86, 19.38], [0.545, 5.744, 21.496], [6.888, 4.322, 18.94], [1.796, 5.748, 23.084], [7.051, 5.75, 23.085], [1.893, 7.13, 19.681], [5.11, 0.527, 19.794], [5.346, 9.47, 17.438], [9.633, 0.501, 21.979], [3.267, 9.252, 21.7], [2.943, 0.5, 23.515], [3.268, 5.752, 21.698], [0.542, 2.248, 21.498], [8.199, 0.498, 23.507], [4.383, 0.501, 21.991], [9.784, 0.752, 19.868], [8.02, 1.19, 15.324], [1.601, 9.081, 19.562], [5.886, 9.206, 19.309], [4.384, 4.002, 21.988], [2.177, 0.451, 19.94], [5.682, 5.893, 19.358], [4.339, 5.908, 17.78], [0.544, 9.245, 21.498], [8.515, 2.249, 21.691], [1.796, 2.249, 23.084], [2.942, 7.5, 23.513], [0.58, 5.65, 19.352], [8.067, 2.848, 16.332], [3.165, 7.264, 16.609], [9.557, 5.676, 17.664], [0.787, 2.173, 16.083], [0.065, 4.098, 13.302], [2.696, 3.196, 16.272], [1.658, 0.095, 14.938], [4.769, 3.961, 13.435], [4.291, 6.478, 14.66], [8.457, 0.591, 19.137], [6.414, 7.21, 12.227], [1.533, 7.594, 15.458], [5.562, 4.382, 15.664], [7.357, 9.715, 15.614], [8.167, 6.523, 13.571], [4.516, 2.613, 15.511], [8.468, 2.102, 13.533], [2.467, 8.827, 17.562], [4.638, 7.899, 14.016], [6.961, 7.28, 18.663]]}, "structure_after_r2SCAN": {"cell_angstrom": [10.5, 10.5, 29.0], "elements": "O O Si O O O O O O O Si O O O Si Si O O Si Si O O Si Si O O Si O Si Si O Si Si Si Si Si O Si Si O Si O Si O O O O O Si O O O O O O Si O O O O O O O Si O O Si O O O O O O Hf Hf Hf O O O Hf O O O O O Hf O O O Hf Hf Hf O O O Hf O O O O O Hf O O O O O O O Hf O O O O Hf O Hf O O Hf Hf O O O Hf O O O O O Hf O Hf Hf Hf Hf O Hf O O O Hf O Hf O Zr O Zr Zr O O O O Be Be O O O Be Zr O O Be O", "tags": "10100010110100101111011010000011100011111111101011110000100000100001011122112221211122111112122221211212212122121111121221112222222111121112222111111111111111111111", "positions_angstrom": [[8.539, 8.857, 10.338], [10.096, 2.97, 6.409], [1.289, 9.653, 11.539], [10.276, 7.886, 8.532], [8.275, 9.634, 7.889], [0.673, 5.413, 7.651], [8.253, 4.804, 10.762], [6.567, 9.819, 5.744], [1.097, 6.344, 10.115], [1.87, 0.501, 12.2], [7.968, 6.648, 6.758], [9.542, 5.978, 13.985], [10.433, 0.871, 7.954], [6.603, 4.826, 8.75], [5.438, 5.358, 14.277], [10.237, 1.318, 6.399], [4.774, 9.052, 14.99], [7.985, 7.91, 12.675], [7.775, 1.604, 12.144], [2.16, 5.474, 10.98], [8.426, 7.992, 5.902], [3.75, 2.475, 11.468], [5.112, 3.11, 12.066], [3.906, 7.888, 8.308], [3.544, 6.291, 11.191], [9.047, 0.356, 5.775], [1.273, 0.52, 8.785], [5.052, 3.951, 6.929], [8.095, 9.594, 6.276], [8.754, 8.41, 8.841], [5.732, 4.129, 11.023], [3.827, 7.87, 11.281], [3.116, 2.73, 9.994], [2.573, 0.771, 6.245], [4.541, 2.48, 7.379], [5.128, 10.182, 6.409], [2.441, 8.547, 11.813], [2.193, 1.192, 13.613], [8.762, 9.117, 11.901], [0.4, 4.33, 15.32], [6.73, 5.194, 10.322], [5.019, 8.09, 12.41], [5.862, 9.947, 15.823], [2.548, 4.231, 10.025], [1.132, 2.443, 13.795], [2.347, 10.496, 7.68], [3.672, 1.701, 13.974], [4.578, 6.407, 8.159], [9.149, 3.509, 10.357], [10.348, 3.478, 11.404], [6.424, 6.668, 10.795], [8.264, 2.162, 10.702], [7.896, 7.128, 8.327], [5.435, 1.147, 7.091], [3.135, 2.264, 6.583], [9.962, 4.317, 7.371], [7.999, 10.498, 12.27], [4.354, 2.448, 8.986], [2.32, 7.533, 8.069], [6.473, 6.124, 6.401], [8.878, 5.3, 6.648], [1.109, 0.936, 5.564], [4.143, 8.473, 9.812], [0.96, 6.769, 8.545], [9.624, 3.639, 8.818], [4.681, 8.892, 7.294], [5.628, 5.337, 7.552], [1.875, 1.807, 9.553], [3.78, 10.468, 5.485], [10.362, 9.201, 12.208], [1.927, 5.951, 17.162], [1.029, 9.925, 9.957], [5.937, 5.949, 21.363], [7.192, 2.447, 22.945], [0.233, 6.318, 15.776], [5.934, 2.592, 19.206], [8.66, 5.951, 21.55], [5.937, 2.448, 21.363], [5.9, 0.698, 23.32], [3.407, 4.369, 17.873], [5.898, 7.704, 23.319], [1.95, 4.034, 19.148], [9.813, 8.147, 16.228], [10.489, 2.924, 17.649], [0.645, 4.2, 23.311], [9.776, 7.7, 21.838], [1.605, 5.179, 12.475], [9.829, 7.406, 19.698], [5.865, 1.112, 15.592], [0.881, 9.668, 16.311], [8.746, 3.891, 17.944], [7.194, 9.446, 22.945], [7.792, 2.065, 18.695], [3.412, 2.45, 21.559], [5.94, 9.444, 21.361], [9.774, 4.199, 21.837], [0.646, 0.699, 23.312], [6.192, 1.938, 12.391], [8.662, 9.448, 21.551], [4.64, 4.277, 19.678], [6.698, 6.083, 13.523], [4.524, 7.702, 21.849], [4.828, 7.834, 19.758], [8.341, 7.698, 23.368], [3.086, 4.2, 23.371], [7.979, 9.893, 18.726], [5.898, 4.202, 23.32], [9.921, 0.71, 15.796], [8.339, 4.2, 23.363], [1.936, 9.448, 22.944], [9.844, 4.287, 19.726], [0.644, 7.699, 23.312], [1.547, 1.031, 17.375], [0.154, 9.416, 18.24], [8.976, 8.177, 18.104], [4.78, 2.803, 17.573], [1.043, 2.058, 19.259], [0.688, 5.944, 21.355], [7.015, 4.512, 18.78], [1.938, 5.947, 22.943], [7.193, 5.95, 22.944], [2.022, 7.332, 19.547], [5.264, 0.716, 19.64], [5.416, 9.534, 17.321], [9.775, 0.7, 21.839], [3.409, 9.452, 21.559], [3.085, 0.7, 23.374], [3.41, 5.951, 21.557], [0.684, 2.447, 21.357], [8.341, 0.698, 23.366], [4.526, 0.7, 21.85], [9.918, 0.942, 19.736], [8.127, 1.291, 15.26], [1.738, 9.288, 19.434], [6.038, 9.392, 19.184], [4.526, 4.202, 21.848], [2.312, 0.654, 19.825], [5.822, 6.091, 19.22], [4.483, 6.102, 17.648], [0.686, 9.445, 21.357], [8.658, 2.449, 21.55], [1.938, 2.449, 22.943], [3.084, 7.7, 23.372], [0.719, 5.85, 19.217], [8.188, 2.977, 16.209], [3.323, 7.478, 16.518], [9.706, 5.847, 17.521], [0.922, 2.322, 15.986], [0.11, 4.189, 13.247], [2.815, 3.361, 16.162], [1.775, 0.234, 14.847], [4.818, 4.044, 13.413], [4.374, 6.58, 14.578], [8.608, 0.788, 18.98], [6.473, 7.271, 12.171], [1.694, 7.774, 15.349], [5.669, 4.505, 15.615], [7.436, 9.797, 15.5], [8.23, 6.607, 13.518], [4.622, 2.73, 15.44], [8.533, 2.208, 13.464], [2.597, 9.029, 17.456], [4.7, 7.989, 13.931], [7.113, 7.47, 18.553]]}, "run_times": ["melt and quench of 2 cells with the learned potential PET-MAD, 64 runs (164 atoms): 2,131 to 5,766 s each on 4 vCPUs (AMD EPYC, Intel Xeon).", "r²SCAN relaxation, 128 runs (164 atoms): 101 to 643 s each on 16 vCPUs (AMD EPYC, Intel Xeon).", "HSE06 single point, 4 runs (164 atoms): 531 to 794 s each on 16 vCPUs (AMD EPYC, Intel Xeon)."]}